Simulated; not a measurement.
{"film": "amorphous In–Zn oxide (In:Zn = 1:1)", "defect": "one H in an oxygen vacancy", "method": "Plane-wave PAW DFT in VASP 6.6.1, with the potentials In_d, Ga_d_GW, Zn, O and H, at 450 eV, in a periodic amorphous cell of about 72 metal atoms, made self-consistent at the one k-point (¼, ¼, ¼). Each run begins with a rough one in PBEsol, which in a charged cell gives a BRMIX warning, as it starts from neutral atoms. Every run is a single point at a structure that r²SCAN relaxed in our DFT code, in a cell that a learned potential had quenched. A defect's structure is a minimum from a search about one site. It needn't be the lowest there, nor its charge the stable one. The cell has one defect for about 100 O, and a uniform background cancels any charge. Its O are matched to the perfect film's by the least movement, which also names any vacant site, and a distance from the defect is from the nearest of that site and its H. r²SCAN and LAK are meta-GGAs, and HSE06 is a screened hybrid. A shift is a core electron's binding energy, as XPS sees it, less its element's mean in the perfect cell. An initial-state shift has no hole, and is that of the depth of r²SCAN's 1s level, for the metals too. A shift with the hole comes from the cost in total energy of taking an electron from one atom's O 1s, In 3d, Ga 2p or Zn 2p shell and out of the cell, while the valence electrons relax, without spin, and the atoms and the other core electrons are held. That cost less the 1s level's depth is set against its mean over eight O, or two atoms of that metal, drawn at random from the perfect cell, and the difference is added to the initial-state shift. A defect's cell is aligned with the perfect one on the levels of the half of the atoms that lie furthest from the defect. The atoms described are any hydroxyl's O, the nearest metal to any H on metal and, where electrons are trapped, the nearby metal or pair of metals whose spheres gain most s electrons in r²SCAN. Beside an H, those must also match the metals that hold the electrons in our DFT code. If that leaves no O or no metal, the most changed one is added, which is that within 4 Å whose 1s level the defect moves most, up or down. In, Ga and Zn count as bonded to O within 2.65, 2.35 and 2.5 Å, and to H within 2.45, 2.2 and 2.25, and H to O within 1.3.", "film's_making": "The film is modelled by 7 cubic, periodic and stoichiometric cells of 162 atoms, with no surface and no hydrogen of their own. A learned potential cooled each from a melt, at 10 K/ps from 1,900 to 700 K, at no pressure. 5 more of this film's cells were dropped for beginning to crystallise. r²SCAN relaxed the cells to zero pressure, though a cube keeps a shear stress of about 1 GPa, and aged them: it put a vacancy (neutral, and +2) or a proton at each O, or a hydride beside each metal atom, relaxed, undid that and relaxed again, and kept any form that was over 0.04 eV lower with no O–O or metal–metal bond. A wider search can still find lower ones. A sputtered or ALD film isn't made so, and its structure may differ.", "known_errors": "An initial-state shift can have the wrong sign beside a defect: in our first 450 or so defects, r²SCAN's hole added 0.4 to 1.0 eV at a hydroxyl, and took 0.3 to 1.0 eV from a metal with trapped electrons, 0.2 ± 0.1 from a hydride's metal and 0.1 ± 0.2 from an O beside a vacancy. Beside a charged defect that was alone, with no free carriers, the shifts would be roughly 0.2 eV higher for each positive charge and lower for each negative one, which can be 100% of them, and that isn't added. The few drawn atoms leave the zero of the shifts with a hole unsure by about 0.04 eV, or 8% of a shift of 0.5 eV. In five defects' cells, a cutoff of 600 eV or four k-points moved r²SCAN's shifts by at most 0.01 eV, or 2% of their mean size. Between gases, such shifts were within about 5% of those of PySCF with all electrons, though each metal had only two or three gases. No larger cell was tried, and no second code has repeated a film.", "lab_check": "Against hydroxyls' measured O 1s shifts in eight crystalline hydroxides and oxyhydroxides, r²SCAN's were 14% (0.16 eV) off on average, mostly too small, which passes our bar of 25%. LAK's and HSE06's were 12% off. In amorphous InGaZnO₄, ZnGa₂O₄ and ZnAl₂O₄, seven separations of O 1s from a metal's line, less the same in that metal's own oxide, were 92% (0.23 eV) off in r²SCAN, which misses that bar, though the sources themselves scatter by 0.1 to 0.3 eV. The shifts of metal–metal bonds in GaSe and InSe had the right sign and were 33% too small, but are too few for a test. No shift at a vacancy or a hydride was checked.", "series": "XPS shifts: single H atoms in oxygen vacancies in amorphous In–Zn oxide (In:Zn = 1:1)", "cell": {"name": "cell 1, site 74", "atoms_with_no_defect": "In36 Zn36 O90", "side_Å": 12.82, "film's_density_g/cm³": 6.32}, "charge": "+1", "hydrogen_is": "H on metal", "metals_about_the_vacant_site_in_the_perfect_film": "In2Zn", "atoms_within_4_Å_of_the_defect_or_described_below,_by_their_numbers_in_this_cell,_xyz_in_Å": "the vacant site: -0.17 -0.05 -0.23; H 161: 0.00 0.00 0.00; In 10: -0.10 0.82 1.59; Zn 61: -1.80 0.51 -1.41; In 20: 1.25 -0.44 -1.87; O 91: -0.38 0.39 -2.88; O 90: -2.77 -1.06 -1.00; O 148: -0.15 -2.21 -2.20; O 74: -1.26 2.54 -1.25; O 122: 2.11 -2.01 -0.65; O 143: -2.36 0.75 1.70; O 81: 2.43 1.18 -1.44; O 139: -0.12 -2.67 1.54; O 142: 2.02 1.67 1.69; In 30: 0.24 -3.16 -0.37; O 106: -0.53 2.90 1.67; O 115: 0.63 -0.15 3.38; Zn 36: 3.29 1.27 0.28; Zn 48: 0.93 -2.03 3.03; Zn 44: -2.53 2.72 1.24; In 26: -3.91 -1.01 0.71; Zn 40: 3.33 -2.01 0.88", "atoms": [{"line": "O 1s of atom 91", "is": "the most changed O within 4 Å", "neighbours_(and_how_many_O_each_metal_has)": "Zn at 1.97 Å (4 O), Zn at 2.04 Å (4 O), In at 2.09 Å (5 O), In at 2.18 Å (6 O)", "from_the_defect_Å": 2.69, "in_the_perfect_film": "Zn at 1.94 Å (4 O), Zn at 2.07 Å (4 O), In at 2.12 Å (6 O), In at 2.14 Å (6 O)", "moved_from_there_Å": 0.12, "initial-state_shift_in_r²SCAN_eV": -0.19, "of_which_the_change_from_the_perfect_film_eV": 0.26, "shift_with_the_hole_eV": {"r²SCAN": -0.14, "LAK": -0.18, "HSE06": -0.16}}, {"line": "In 3d of atom 10", "is": "the nearest metal to an H on metal", "neighbours": "O at 2.13, 2.16, 2.27 and 2.28 Å; H at 1.79 Å; nearest metal Zn at 3.11 Å", "from_the_defect_Å": 1.79, "in_the_perfect_film": "O at 2.02, 2.15, 2.18, 2.24 and 2.30 Å; nearest metal Zn at 3.10 Å", "moved_from_there_Å": 0.05, "initial-state_shift_in_r²SCAN_eV": 0.79, "of_which_the_change_from_the_perfect_film_eV": 0.47, "shift_with_the_hole_eV": {"r²SCAN": 0.64, "LAK": 0.65, "HSE06": 0.65}}], "other_atoms_within_4_Å": {"columns": "the atom (and its neighbours), its distance from the defect in Å, its initial-state shift in r²SCAN, and the change in that from the perfect film, in eV", "rows": ["Zn 61 (4 O) 2.09 0.25 0.42", "In 20 (5 O and 1 H, was 6 O) 2.20 -0.09 0.54", "O 90 (In2Zn) 2.89 -0.07 0.25", "O 148 (In3Zn) 2.93 0.12 0.18", "O 74 (In2Zn) 2.98 -0.05 0.12", "O 122 (In3Zn) 2.99 0.03 0.21", "O 143 (In3Zn, was In2Zn) 3.01 0.29 0.14", "O 81 (InZn2) 3.06 -0.21 0.15", "O 139 (InZn2) 3.09 -0.24 0.10", "O 142 (In2Zn2) 3.12 0.47 -0.06", "In 30 (5 O) 3.14 -0.08 0.10", "O 106 (In3Zn2, was In2Zn2) 3.39 0.33 -0.01", "O 115 (In3Zn) 3.45 0.59 0.00", "Zn 36 (4 O) 3.54 -0.07 0.00", "Zn 48 (4 O) 3.76 -0.23 0.01", "Zn 44 (4 O) 3.92 0.43 0.05", "In 26 (5 O, was 4 O) 3.97 0.32 -0.01", "Zn 40 (4 O) 3.98 0.03 0.04"]}, "initial-state_shifts_in_r²SCAN_of_the_cell's_89_O": {"mean_change_from_the_perfect_film_of_the_11_within_4_Å_eV": 0.12, "greatest_eV": {"here": 0.61, "at_the_same_sites_in_the_perfect_film": 0.59}, "number_over_+0.8_eV": {"here": 0, "at_the_same_sites_in_the_perfect_film": 0}}, "rough_addition_to_the_shifts_beside_the_defect_if_it_were_alone,_with_no_background_or_free_carriers,_as_a_point_charge_in_the_film's_calculated_static_permittivity_eV": 0.18, "mean_seconds_for_one_hole_on_16_vCPUs,_with_the_last_two_starting_from_r²SCAN's_orbitals": {"the start in PBEsol": 237, "r²SCAN": 466, "LAK": 484, "HSE06": 1934}, "run_times": ["r²SCAN ground state, with core levels and field gradients, in VASP, 2 runs (162 atoms): 546 to 908 s each on 16 vCPUs (Intel Xeon).", "single points with a core hole in r²SCAN, then LAK, then HSE06, in VASP, 2 runs (162 atoms): 2,548 to 3,698 s each on 16 vCPUs (Intel Xeon).", "LAK ground state, with core levels and field gradients, in VASP (162 atoms): 733 s on 16 vCPUs (Intel Xeon).", "HSE06 ground state, with core levels and field gradients, in VASP (162 atoms): 1,899 s on 16 vCPUs (AMD EPYC)."]}